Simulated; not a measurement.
{"formula": "CaFe2Ga", "space_group": "Pmma", "property": "orbital make-up of the electronic states", "method": {"name": "r²SCAN, with Löwdin's projections of the states", "program": "our DFT code", "known_error": "In our tests on 61 crystals, our DFT code and VASP agreed within 0.05 eV on a centre and 1 point on a share nine times in ten, but another choice of orbitals often changes a share by 10 to 60% of itself, and typically moves a centre by 0.1 eV, or by 0.3 for an early metal's d and 0.7 for a metal's p."}, "notes": ["Our DFT code projects the states on free atoms' orbitals, made orthogonal by Löwdin's method, and our own script averages over energy, so counts and shares are approximate.", "A shell's centre is the mean energy of the middle 80% of its filled states, over all its element's atoms, and its marks are the means around their 10% and 90% points. Its count includes its share of the bonds, so a formally empty shell has one too.", "Energies are from the Fermi level, and states are counted down to −12 eV, or −17 for Ga 4s and Ga 4p. A shell may have gaps between its marks, so its centre is a mean and needn't be a level. Weight in a distant band can pull a mark far out, and the centre too.", "Densities of states are of both spins, and are converged to about 5%, except beside narrow peaks and in dips. Those at the Fermi level are averaged over about 0.1 eV, so beside a steep edge they take in its tail.", "The rest of the states lies in shells that aren't named, such as most elements' outer s, or in no orbital, as between the atoms. Most metals' empty p shells aren't projected on, so their neighbours' counts and shares take in part of that weight.", "The empty d shell of Ca is projected on for the shares, and not for the counts.", "The d shell of Ca is wide enough to take in part of the neighbours' states, so its weight at the Fermi level can be too high.", "The remaining notes are on the crystal's structure and ground state.", "r²SCAN puts the magnetic metals Cr, Fe and Co too low in energy beside many of their compounds, so one that has been made can seem unstable, most of all where that element is among its competing phases.", "r²SCAN can give a metal moments that are too large, or that the real one lacks, and can choose the wrong order."], "values": {"filled_shells": {"Fe 3d": {"electrons_per_atom": 6.8, "centre_eV": -2.37, "lower_mark_eV": -4.1, "upper_mark_eV": -0.7}, "Ga 4s": {"electrons_per_atom": 1.5, "centre_eV": -6.31, "lower_mark_eV": -7.9, "upper_mark_eV": -2.5}, "Ga 4p": {"electrons_per_atom": 2.8, "centre_eV": -2.16, "lower_mark_eV": -4.7, "upper_mark_eV": -0.5}}, "states_at_the_fermi_level_per_eV_per_atom": 0.6, "mean_states_per_eV_per_atom_in_ranges_from_the_fermi_level": {"−1.5 to 0 eV": 0.95, "−0.3 to 0 eV": 0.62, "0 to 0.3 eV": 0.52, "0 to 1.5 eV": 0.58}, "shares_at_the_fermi_level_percent": {"Fe 3d": 60, "Ga 4p": 17, "Ca 3d": 11, "Ga 4s": 2, "the rest": 11}, "states_at_the_fermi_level_per_eV_per_atom_of_its_element": {"Ca 3d": 0.26, "Fe 3d": 0.72, "Ga 4s": 0.041, "Ga 4p": 0.41}}, "structure": {"cell": {"a": 5.15, "b": 3.928, "c": 7.098}, "sites": [["Ca", "2e", 0.25, 0, 0.3268], ["Fe", "2b", 0, 0.5, 0], ["Fe", "2e", 0.25, 0, 0.9079], ["Ga", "2f", 0.25, 0.5, 0.6886]], "relaxed_in": "r²SCAN", "starting_structure": "a calculated one from the Alexandria database"}, "ground_state": {"method": "r²SCAN", "program": "our DFT code", "energy_above_hull_meV_per_atom": 139, "magnetic_order": "ferromagnetic"}, "notes_on_the_results": {"notes": ["Within 1.5 eV of the Fermi level the density of states, per eV and atom and averaged over about 0.1 eV, is highest (1.27) at −1.10 eV. Within 1.5 eV of the Fermi level it is lowest (0.43) at +0.30 eV."]}, "run_times": {"this_property": ["Our DFT code, r²SCAN single point with density of states, 2 runs (8 atoms, 315 k-points, 2,210-point k-mesh for the density of states, spin-polarised): 30 to 32 s each on 16 vCPUs (AMD EPYC).", "Of these, the runs added for the analysis of the shells (methods run: r²SCAN) used 8.5 vCPU-minutes.", "Of these, the runs added for the analysis of the Fermi level (methods run: r²SCAN) used 8.0 vCPU-minutes.", "A calculation may also rest on runs that weren't added for it."]}}